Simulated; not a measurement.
{"formula": "ZrZnSb2", "space_group": "P4/mmm", "property": "optical response and colour of a metal", "method": {"name": "r²SCAN", "program": "dft", "known_error": "In our tests on 21 metals, its reflectance near 633 nm missed the measured one by 4 percentage points in the median, but by 19 to 28 in copper, TiN and AuAl₂, and in an earlier test by 38 in VN."}, "notes": ["The spectrum is that of independent particles, without local fields or spin–orbit coupling. The free electrons' damping isn't calculated, but taken as 0.1 eV. The transitions between bands are smeared by 0.1 eV, and their lifetimes, which would smooth peaks and dips, are left out.", "A reflectance is a flat surface's at normal incidence, and the colour is that of its mirror reflection in daylight. They and ε are means over polarisations. The film is free-standing and has that mean ε, and the sunlight is AM1.5G. The sphere is far smaller than the wavelength, and a value for a range is a mean over photon energy. The dip is the lowest clear local minimum from 390 to 750 nm, and its place is only rough.", "The lowest plasmon is taken as the first energy at which ε₁ rises through zero with an ε₂ under 2, or under 5 if that zero is sharp. The strongest peak of energy loss can lie far higher. Over 8 eV ε₁ often grazes zero, so the plasmon can be many eV wide, and another zero could have counted. Its energy hasn't been tested against measurement."], "structure": {"cell": {"a": 3.804, "c": 6.048}, "sites": [["Zr", "1a", 0, 0, 0], ["Zn", "1b", 0, 0, 0.5], ["Sb", "2h", 0.5, 0.5, 0.2487]], "relaxed_in": "r²SCAN", "starting_structure": "a calculated one from the Alexandria database"}, "values": {"unscreened_plasma_energy_of_free_electrons_eV": 5.31, "least_unscreened_plasma_energy_over_polarisations_eV": 4.85, "polarisation_of_plasmon_and_onset": "along c", "lowest_plasmon_eV": 16.15, "interband_onset_eV": null, "reflectance_percent": {"450 nm": 54, "550 nm": 63, "633 nm": 63, "650 nm": 62}, "permittivity_at_633_nm": {"ε1": -4.7, "ε2": 29}, "dip_in_reflectance": {"wavelength_nm": 400, "reflectance_percent": 49}, "interband_ε2": {"0.5 eV": 48, "0.75 eV": 44, "1 eV": 38, "1.25 eV": 35, "1.5 eV": 34, "2 eV": 28, "3 eV": 14, "5 eV": 11}, "plasmonic_quality_−ε1/ε2_at_633_nm": 0.16, "colour_CIELAB": {"L*": 83, "a*": -3, "b*": 7, "C*": 8}, "sunlight_absorbed_by_an_opaque_piece_percent": 37, "daylight_through_a_10_nm_film_percent": 18, "width_of_hyperbolic_range_eV": 0.0, "absorption_of_a_small_sphere_in_water_um2_per_um3": {"400 to 700 nm": 14, "700 to 1350 nm": 4.3}, "mean_interband_ε2_from_800_to_2500_nm": 39}, "ground_state": {"method": "r²SCAN", "program": "dft", "energy_above_hull_meV_per_atom": 150, "magnetic_order": "none"}, "notes_on_the_results": {"notes": ["The free electrons' plasma energy is 5.31 eV (4.9 across c and 6.1 along c). The plasmon is given for light polarised along c, where the crystal conducts best. With the transitions between bands, the lowest plasmon lies at 16.15 eV, where that polarisation's ε₁ rises through zero and ε₂, with the free electrons' part, is 0.24.", "For light polarised along c, the ε₂ of the transitions between bands is already over 1 at 0.3 eV, the lowest energy that is looked at, so no onset is given. A clear window, in which it stays under 1 just above the plasmon, is looked for only where the plasmon lies under 5 eV.", "At 633 nm, by axis, ε is 0.90 + 29i across c and −16 + 29i along c. Depending on the polarisation, it reflects 59% across c and 71% along c, a contrast of 12 points.", "The absorption of a small sphere of it in water has no strong, clear peak between 0.5 and 5 eV, but rises to 48 μm² per μm³ by 5 eV. The sphere's plasmon needs ε₁ near −3.5 and a small ε₂.", "From 1.41 eV to 1.98 eV, ε₁ is negative for one polarisation and positive for another, and that is the widest of several such stretches. But to count as hyperbolic it has to be larger in size than ε₂ in both, and no such range is 0.05 eV wide. Within that stretch it comes nearest at 1.80 eV, where ε is 4.2 + 26i across c and −20 + 36i along c."]}, "run_times": {"this_property": ["r²SCAN single point with independent-particle optics (4 atoms, 640 k-points, 320-point k-mesh for the optics, 60 bands, k·p interpolation between the k-points): 43 s on 4 vCPUs (Intel Xeon)."]}}